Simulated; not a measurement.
{"material": "amorphous Nb₀.₇Al₀.₃O₂.₂ on GaN", "family": "amorphous insulators on GaN and silicon carbide", "design": {"channel": "GaN", "host": "Nb", "guest": "Al", "share": 0.3, "nitrogen": 0}, "what": "one cell of amorphous Nb₀.₇Al₀.₃O₂.₂", "formula": "Al9Nb21O66", "method": "Quenched from the melt with the learned potential PET-MAD, which also gave the vibrations, and relaxed with its cell in r²SCAN (our DFT code). The gap with vibrations is from one snapshot, so its difference from the gap at rest is noisy. A gap is at Γ. It passes over one filled level for every 20 anions, and up to as many empty ones that are spread over fewer than ten atoms. The number of empty levels that are passed over is 0 in r²SCAN, 0 in HSE06, and in dielectric-dependent PBE0 0 at rest and 3 in the snapshot. So those four gaps may not all end on the same level. With no empty level passed over in each, and the same filled ones, the gaps would be 3.63, 4.68, 5.67 and 5.22 eV. Our DFT code is version 0.2.0, and VASP is version 6.6.1, in our patched build r10. PET-MAD gives forces in two ways, as the gradient of its energy and by a quicker direct prediction, which needn't agree with it. This cell was quenched with the gradient, and the glasses in the method's own check against measurements with the direct forces. The optical permittivity is from r²SCAN in VASP.", "check_against_measurements": {"summary": "Barriers for holes were compared with 18 photoemission values from three groups, mostly of simple oxides on GaN. A change of insulator within one group's values was 0.63 eV off, against 1.03 eV for predicting no change, but among the metal oxides alone it was hardly better than predicting no change. Barriers for electrons failed the same check (1.6 eV off, no better than no change), and oxynitrides, the interface's own dipole and the other properties are unchecked.", "properties": {"barrier for holes": {"bar": "missed, with an error in a change of 0.63 eV, where 0.5 was allowed and predicting no change gives 1.03", "least_change_taken_as_resolved": "0.65 eV"}}, "failed": {"barrier for electrons": "an error in a change of 1.63 eV, against a bar of 0.50 and 1.60 for predicting no change"}}, "known_limit": "Against 12 measured cases on GaN and SiC, ten of this method's conduction edges were within about 0.8 eV, as often high as low. MgO's was about 3 eV too low, and that of an oxide of Al and Ti 1.5 eV too high. So a change in the barrier for electrons between insulators was no better than predicting none.", "caveats": ["By our own rule, a cell is partly crystallised if its cations' strongest Bragg peak is over half a perfect crystal's. Glassy ones have 0.15 to 0.4 of it, and some lie between.", "The hybrid's gaps of these glasses can miss those of real films by about 2 eV either way. Silica's is 9.9 eV against a measured 8.9 (Afanas'ev and Stesmans, 2000), and MgO's barriers on GaN are 2.3 eV for holes and 0.1 for electrons, against a measured 1.2 and 2.8 (Supardan and colleagues, 2019)."], "quench_ps": 13.8, "partly_crystallised": false, "density_g_cm3": 3.598, "optical_permittivity_zz": 3.651, "gap_ev": {"r2scan": 3.633, "hse06": 4.681, "dielectric_dependent_pbe0": 5.667, "dielectric_dependent_pbe0_with_vibrations": 5.558}, "cations": {"Al": {"anions_around": 4.556, "median_bond_angstrom": 1.811}, "Nb": {"anions_around": 5.19, "median_bond_angstrom": 1.909}}, "largest_force_left_ev_angstrom": 0.023, "structure_from_learned_potential": {"lattice_angstrom": [[11.482, 0.0, 0.0], [0.0, 11.482, 0.0], [0.0, 0.0, 11.482]], "sites_fractional": [["Nb", 0.114, 0.6768, 0.0226], ["O", 0.2384, 0.8096, 0.3779], ["Nb", 0.0197, 0.8728, 0.8022], ["O", 0.4882, 0.4406, 0.9819], ["O", 0.4818, 0.8316, 0.4375], ["O", 0.3345, 0.0431, 0.3612], ["Nb", 0.8406, 0.0311, 0.5669], ["Al", 0.3737, 0.1486, 0.4611], ["Nb", 0.653, 0.0177, 0.9768], ["Nb", 0.3112, 0.3391, 0.7071], ["Nb", 0.7736, 0.8375, 0.2016], ["Nb", 0.9804, 0.699, 0.5272], ["Nb", 0.646, 0.4389, 0.9485], ["O", 0.6683, 0.2588, 0.6499], ["O", 0.0005, 0.3525, 0.5281], ["O", 0.4688, 0.2672, 0.7369], ["O", 0.1278, 0.3142, 0.2996], ["O", 0.2496, 0.5933, 0.0023], ["Al", 0.3267, 0.4558, 0.9917], ["O", 0.1633, 0.0848, 0.0048], ["O", 0.7699, 0.679, 0.7588], ["O", 0.6637, 0.8885, 0.8632], ["O", 0.6312, 0.1185, 0.849], ["O", 0.6386, 0.3107, 0.4013], ["O", 0.0932, 0.5878, 0.5003], ["O", 0.1138, 0.9816, 0.2604], ["Nb", 0.2863, 0.3365, 0.2614], ["O", 0.0381, 0.7886, 0.6508], ["O", 0.7733, 0.0991, 0.034], ["Nb", 0.2874, 0.0369, 0.7056], ["O", 0.97, 0.2388, 0.9069], ["O", 0.0584, 0.7282, 0.8744], ["O", 0.2002, 0.342, 0.996], ["O", 0.4824, 0.5012, 0.3927], ["O", 0.5144, 0.1266, 0.5207], ["Nb", 0.7211, 0.8282, 0.7265], ["O", 0.9767, 0.936, 0.957], ["O", 0.9977, 0.5844, 0.0885], ["O", 0.4382, 0.0233, 0.7433], ["O", 0.7389, 0.4842, 0.2768], ["Nb", 0.8611, 0.5083, 0.167], ["O", 0.2497, 0.4805, 0.3681], ["O", 0.5113, 0.0636, 0.0452], ["O", 0.3745, 0.2849, 0.3919], ["Al", 0.8622, 0.2322, 0.0258], ["O", 0.2829, 0.1477, 0.5862], ["O", 0.9769, 0.4976, 0.3103], ["Al", 0.6207, 0.1615, 0.4125], ["O", 0.6667, 0.6534, 0.4198], ["O", 0.67, 0.4787, 0.5736], ["Nb", 0.0478, 0.0035, 0.091], ["O", 0.6762, 0.8784, 0.0833], ["O", 0.7423, 0.5331, 0.0379], ["O", 0.8601, 0.6046, 0.567], ["O", 0.5586, 0.1036, 0.2858], ["O", 0.2384, 0.4034, 0.5739], ["O", 0.8857, 0.3596, 0.1176], ["Nb", 0.3392, 0.7867, 0.5004], ["O", 0.8131, 0.6879, 0.1935], ["O", 0.6485, 0.4712, 0.7836], ["O", 0.9683, 0.1358, 0.1116], ["O", 0.3413, 0.635, 0.5385], ["Nb", 0.0874, 0.4418, 0.4095], ["O", 0.3305, 0.1945, 0.1733], ["Nb", 0.967, 0.3106, 0.6803], ["Nb", 0.4324, 0.0707, 0.1898], ["O", 0.1425, 0.9753, 0.7799], ["O", 0.7919, 0.8474, 0.551], ["Al", 0.7706, 0.5396, 0.6822], ["O", 0.7273, 0.3051, 0.9675], ["O", 0.5921, 0.7836, 0.6348], ["Al", 0.355, 0.4833, 0.492], ["O", 0.876, 0.9243, 0.7391], ["Al", 0.2553, 0.933, 0.2902], ["Al", 0.996, 0.9224, 0.3414], ["O", 0.8738, 0.4298, 0.7277], ["O", 0.9107, 0.9289, 0.2097], ["Nb", 0.579, 0.1339, 0.6954], ["O", 0.1274, 0.816, 0.0966], ["O", 0.9665, 0.9974, 0.4706], ["O", 0.2643, 0.1797, 0.8093], ["O", 0.7558, 0.1013, 0.4533], ["O", 0.3373, 0.4334, 0.1488], ["O", 0.1143, 0.3149, 0.7507], ["Nb", 0.6363, 0.4705, 0.4073], ["O", 0.9714, 0.7794, 0.3859], ["O", 0.9071, 0.157, 0.6557], ["O", 0.3125, 0.4374, 0.8284], ["Nb", 0.6437, 0.7952, 0.4716], ["Nb", 0.1358, 0.2262, 0.915], ["Al", 0.5766, 0.3857, 0.6699], ["O", 0.6931, 0.8814, 0.3361], ["O", 0.288, 0.8923, 0.6155], ["O", 0.4413, 0.4282, 0.6117], ["O", 0.6839, 0.0079, 0.6529], ["O", 0.3536, 0.9301, 0.1745]]}, "structure_after_r2scan": {"lattice_angstrom": [[11.376, 0.004, -0.026], [0.004, 11.352, -0.103], [-0.026, -0.103, 11.615]], "sites_fractional": [["Nb", 0.1115, 0.6761, 0.0214], ["O", 0.2376, 0.8084, 0.3743], ["Nb", 0.0221, 0.8732, 0.803], ["O", 0.487, 0.4367, 0.9824], ["O", 0.481, 0.8346, 0.4451], ["O", 0.3356, 0.046, 0.3613], ["Nb", 0.8455, 0.0255, 0.5666], ["Al", 0.3732, 0.1534, 0.4619], ["Nb", 0.6492, 0.0175, 0.9767], ["Nb", 0.311, 0.3411, 0.7052], ["Nb", 0.7676, 0.8418, 0.2045], ["Nb", 0.9721, 0.7053, 0.5259], ["Nb", 0.6453, 0.4375, 0.9449], ["O", 0.6734, 0.2568, 0.6507], ["O", 1.0, 0.3527, 0.5251], ["O", 0.4729, 0.268, 0.7351], ["O", 0.1251, 0.3174, 0.297], ["O", 0.2498, 0.5949, 0.0022], ["Al", 0.3265, 0.4553, 0.9933], ["O", 0.1662, 0.0853, 0.0081], ["O", 0.7778, 0.6773, 0.7619], ["O", 0.6641, 0.8832, 0.8669], ["O", 0.6315, 0.1132, 0.8458], ["O", 0.64, 0.3074, 0.4022], ["O", 0.0901, 0.5955, 0.4971], ["O", 0.1151, 0.982, 0.2598], ["Nb", 0.2845, 0.342, 0.2631], ["O", 0.0364, 0.7916, 0.6508], ["O", 0.7723, 0.0986, 0.0319], ["Nb", 0.2868, 0.0399, 0.703], ["O", 0.9726, 0.2347, 0.9091], ["O", 0.0606, 0.7278, 0.8733], ["O", 0.2015, 0.3428, 0.9943], ["O", 0.4817, 0.499, 0.3927], ["O", 0.5157, 0.127, 0.5188], ["Nb", 0.7249, 0.826, 0.7306], ["O", 0.9784, 0.9364, 0.9569], ["O", 0.9947, 0.5849, 0.0876], ["O", 0.4394, 0.0217, 0.7361], ["O", 0.7334, 0.4841, 0.2747], ["Nb", 0.857, 0.5104, 0.1674], ["O", 0.247, 0.4854, 0.3695], ["O", 0.5072, 0.0694, 0.043], ["O", 0.3697, 0.2921, 0.3981], ["Al", 0.8632, 0.2315, 0.0244], ["O", 0.283, 0.1534, 0.5868], ["O", 0.9715, 0.5005, 0.3105], ["Al", 0.6242, 0.1571, 0.4131], ["O", 0.6659, 0.6536, 0.4229], ["O", 0.6699, 0.477, 0.5739], ["Nb", 0.0485, 0.0037, 0.0919], ["O", 0.6654, 0.8851, 0.091], ["O", 0.7396, 0.5324, 0.0366], ["O", 0.8598, 0.6004, 0.5665], ["O", 0.564, 0.0996, 0.2848], ["O", 0.2344, 0.407, 0.5754], ["O", 0.8823, 0.36, 0.1173], ["Nb", 0.335, 0.786, 0.4991], ["O", 0.8057, 0.6903, 0.1915], ["O", 0.6489, 0.4729, 0.7827], ["O", 0.9667, 0.1365, 0.1133], ["O", 0.3418, 0.6345, 0.538], ["Nb", 0.083, 0.4464, 0.4089], ["O", 0.3341, 0.1979, 0.179], ["Nb", 0.9701, 0.3096, 0.6751], ["Nb", 0.435, 0.0711, 0.1902], ["O", 0.1424, 0.981, 0.7821], ["O", 0.802, 0.8394, 0.5537], ["Al", 0.7723, 0.5376, 0.6818], ["O", 0.7285, 0.3034, 0.9613], ["O", 0.5975, 0.7776, 0.637], ["Al", 0.3539, 0.4788, 0.4916], ["O", 0.8756, 0.9264, 0.7435], ["Al", 0.2578, 0.9332, 0.2902], ["Al", 0.9975, 0.919, 0.3376], ["O", 0.8757, 0.4276, 0.7279], ["O", 0.9092, 0.9292, 0.2088], ["Nb", 0.5816, 0.132, 0.6937], ["O", 0.1257, 0.8171, 0.0958], ["O", 0.9709, 0.993, 0.4692], ["O", 0.2694, 0.1808, 0.8099], ["O", 0.7598, 0.0981, 0.4563], ["O", 0.3337, 0.4376, 0.1504], ["O", 0.1157, 0.3108, 0.7495], ["Nb", 0.6367, 0.469, 0.408], ["O", 0.9674, 0.7761, 0.3809], ["O", 0.913, 0.1528, 0.6558], ["O", 0.313, 0.4376, 0.8283], ["Nb", 0.6445, 0.7966, 0.4763], ["Nb", 0.1385, 0.2228, 0.9147], ["Al", 0.5778, 0.3843, 0.6688], ["O", 0.6962, 0.8838, 0.344], ["O", 0.2807, 0.8944, 0.612], ["O", 0.4405, 0.4267, 0.6113], ["O", 0.6846, 0.0015, 0.6475], ["O", 0.3563, 0.9282, 0.1755]]}, "run_times": ["r²SCAN and HSE06 on the channel's crystal in our DFT code (4 atoms): 11 s on 16 vCPUs (Intel Xeon).", "melt and quench of the insulator on the channel with PET-MAD, 10 runs (286 atoms): 745 to 2,671 s each on 16 vCPUs (AMD EPYC, Intel Xeon).", "r²SCAN relaxation of the stack in our DFT code, 10 runs (376 atoms): 476 to 778 s each on 16 vCPUs (AMD EPYC, Intel Xeon).", "melt, quench and vibrations of the glass with PET-MAD, on its energy's gradient, 6 runs (96 atoms): 3,819 to 3,945 s each on 4 vCPUs (AMD EPYC).", "r²SCAN relaxation of the glass in our DFT code, 6 runs (96 atoms): 129 to 460 s each on 16 vCPUs (AMD EPYC, Intel Xeon).", "levels of the glass in our DFT code, once with HSE06 and twice with dielectric-dependent PBE0, 6 runs (96 atoms): 182 to 456 s each on 16 vCPUs (AMD EPYC, Intel Xeon)."]}